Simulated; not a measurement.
{"formula": "TlAsBr4", "space_group": "C2/c", "property": "band gap", "method": {"name": "HSE06, without phonons or spin–orbit coupling, but for the values that name the coupling", "program": "dft", "known_error": "In our tests on 150 semiconductors to which it gave 1 to 4 eV, HSE06 missed the measured gap by 0.3 eV on average, and was up to about 1 eV too narrow in ionic ones."}, "notes": ["HSE06's band edges were sought on its k-mesh, at points where the ground state's bands lie at or near their edges, and where its own levels pointed to a narrower gap. So a place that symmetry doesn't fix is usually taken from those bands, and is only rough.", "The change that spin–orbit coupling makes to the gap is from HSE06 made self-consistent with it.", "In our tests on five halides of Tl or Pb, HSE06's gap with the coupling was 0.4 to 1.0 eV narrower than the measured one.", "Coordinates of k are in the reciprocal axes of the conventional cell."], "caution": "The crystal's structure or ground state is in some doubt; see the notes after the results.", "values": {"band_gap_eV": 2.77, "gap_type": "indirect", "valence_top_at": "near k = (0.45, 0, −0.19)", "conduction_bottom_at": "Γ", "least_direct_gap_eV": 2.88, "least_direct_gap_at": "Γ", "band_gap_with_spin_orbit_eV": 2.67, "least_direct_gap_with_spin_orbit_eV": 2.78}, "structure": {"cell": {"a": 9.245, "b": 14.707, "c": 6.739, "beta": 121.92}, "sites": [["Tl", "4e", 0, 0.1077, 0.25], ["As", "4e", 0, 0.5856, 0.25], ["Br", "8f", 0.1491, 0.3001, 0.6695], ["Br", "8f", 0.235, 0.4409, 0.2005]], "relaxed_in": "r²SCAN+rVV10", "starting_structure": "a calculated one from the Alexandria database"}, "ground_state": {"method": "r²SCAN+rVV10", "program": "dft", "energy_above_hull_meV_per_atom": 34, "band_gap_eV": 2.32, "band_gap_with_spin_orbit_eV": 2.21, "magnetic_order": "none"}, "notes_on_the_results": {"notes": ["The remaining notes are on the crystal's structure and ground state.", "The crystal's strongest bonds, judged by their lengths, formed layers before its relaxation, and now form a three-dimensional network."]}, "run_times": {"this_property": ["HSE06 single point with band energies, 2 runs (12 atoms): 18 s (12 k-points, bands at 2 k-points) and 33 s (36 k-points, bands at 7 k-points) on 16 vCPUs (Intel Xeon).", "HSE06+SOC single point with band energies (12 atoms, 12 k-points, bands at 2 k-points): 4.3 min on 16 vCPUs (Intel Xeon).", "Together these used 83 vCPU-minutes."]}}